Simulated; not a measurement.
{"material": "amorphous Ge₂₇Si₅Se₄₇Te₂₁", "nominal_atomic_percent": {"Ge": 27.0, "Se": 47.0, "Si": 5.0, "Te": 21.0}, "how_its_cells_were_made": "A learned potential (a NEP) cooled 6 melts of about 100 atoms (starting temperature 1200 K) at 0.7 K/ps, under 0.3 GPa, and another, PET-MAD, annealed them. VASP, in r²SCAN+rVV10 without spin, then relaxed each glass's atoms and volume at 0 K. The melts were cooled under a load, which was chosen to bring six trial glasses near their measured densities. So fast a quench leaves more disorder than a real glass has, and the composition may really crystallise or unmix.", "cell": "Number 6 of 6. One cell's values scatter about the glass's.", "atoms_in_the_cell": {"Ge": 27, "Se": 47, "Si": 5, "Te": 21}, "structure": {"method": "A learned potential's quench, last relaxed in r²SCAN+rVV10 by our DFT code.", "cubic_cell_side_angstrom": 14.848, "positions_angstrom": {"Ge": [[3.23, 0.42, 0.56], [8.99, 3.74, 7.11], [7.74, 11.51, 7.03], [14.05, 3.97, 10.58], [3.88, 13.08, 5.3], [2.4, 0.99, 7.93], [3.84, 12.42, 13.87], [6.5, 9.39, 11.8], [10.58, 8.59, 4.69], [9.12, 2.87, 2.1], [12.85, 11.79, 3.61], [2.32, 6.94, 1.39], [8.04, 3.22, 10.07], [1.36, 14.22, 10.8], [7.7, 10.3, 3.58], [4.63, 8.15, 13.9], [6.6, 5.85, 11.94], [8.64, 3.07, 13.79], [2.0, 4.15, 8.38], [0.92, 8.76, 6.38], [11.24, 11.34, 12.54], [13.26, 8.53, 6.52], [8.85, 11.94, 9.99], [11.79, 11.57, 0.72], [5.42, 12.93, 2.52], [14.25, 0.19, 5.63], [8.21, 6.02, 4.28]], "Se": [[4.6, 5.87, 13.23], [12.72, 5.25, 13.76], [13.14, 12.12, 13.69], [6.51, 6.94, 2.92], [5.88, 3.97, 10.69], [7.16, 11.57, 1.66], [5.81, 14.32, 4.34], [0.26, 3.84, 0.89], [9.57, 9.08, 2.63], [8.18, 13.47, 8.31], [13.17, 11.18, 9.08], [7.21, 7.62, 10.39], [8.8, 11.93, 4.96], [3.37, 2.35, 14.02], [9.0, 7.47, 6.04], [0.89, 9.48, 4.08], [5.37, 14.17, 0.39], [7.22, 4.35, 5.63], [13.15, 10.08, 2.0], [12.46, 7.13, 4.73], [9.32, 5.0, 9.13], [7.46, 11.56, 11.87], [1.12, 4.43, 11.95], [3.78, 8.79, 1.17], [10.51, 2.33, 0.22], [2.4, 2.35, 9.89], [0.32, 14.67, 7.82], [1.06, 11.86, 11.58], [1.27, 7.15, 14.12], [11.19, 3.54, 6.26], [8.79, 1.76, 11.8], [11.17, 9.14, 11.57], [12.04, 7.61, 8.38], [6.9, 8.81, 14.07], [10.65, 13.06, 11.03], [11.87, 14.72, 5.91], [12.57, 2.15, 3.05], [3.71, 5.04, 1.87], [9.12, 1.25, 3.88], [7.95, 1.87, 8.13], [3.48, 11.84, 3.09], [0.04, 8.5, 10.61], [2.7, 1.56, 2.55], [9.81, 10.98, 14.4], [1.78, 13.54, 14.84], [11.3, 13.14, 2.43], [14.54, 4.66, 8.33]], "Si": [[11.16, 1.77, 4.77], [2.49, 3.3, 1.08], [0.15, 5.17, 13.86], [0.43, 10.63, 9.83], [12.79, 9.1, 9.96]], "Te": [[3.9, 9.53, 11.78], [14.6, 2.61, 4.63], [5.23, 11.02, 6.78], [3.46, 6.3, 8.6], [8.84, 5.57, 13.18], [13.06, 1.6, 10.91], [0.22, 12.99, 4.16], [9.05, 9.82, 8.53], [12.38, 5.82, 11.31], [5.77, 8.78, 4.57], [6.84, 2.81, 0.85], [4.8, 14.79, 7.98], [10.07, 5.21, 2.67], [11.71, 10.69, 5.89], [0.41, 7.13, 3.13], [1.97, 10.64, 7.82], [14.81, 0.59, 12.72], [4.47, 12.6, 9.57], [3.94, 14.28, 11.81], [2.62, 2.9, 6.15], [2.64, 6.78, 6.06]]}}, "density": {"method": "The volume that VASP's r²SCAN+rVV10 gave after the learned potential's quench.", "known_error": "It was about 4% under the measured density in 32 chalcogenide glasses and films.", "g_per_cm3": 4.31}, "thermal_conductivity": {"method": "Calculated by the harmonic theory of Allen and Feldman, in r²SCAN+rVV10 without spin, by our plane-wave PAW DFT code. That relaxed the cell's atoms again at its volume, to 0.003 eV/Å, and found its force constants by perturbation theory, at 300 eV and Γ. They were interpolated to 4×4×4 wavevectors, with the long-ranged forces of the Born charges. A mode's diffusivity sums its couplings to the others by the heat flux, and we gave that sum's delta function a Gaussian's standard deviation of 0.39 meV, which is four spacings of the lower half of the modes. The modes have Bose–Einstein statistics, and the structure is frozen at every temperature. Anharmonicity, the long free paths of sound waves, any electrons' heat and a film's interfaces are left out.", "known_error": "It usually reads low, and it failed its check on changes. For about 35 chalcogenide glasses and films at room temperature, it gave a median of about 0.75 of the measured value, and 0.6 to 1.15 for eight in ten. Most bulk selenides read about 0.7, as did Ge₂Sb₂Te₅, the best-measured film, while one laboratory's films and two Te-rich glasses mostly read high. It followed the changes among bulk Ge–Ga–Se glasses, but among like tellurides it did worse than assuming none. Other temperatures are unchecked, and many such glasses soften or crystallise below 600 K.", "at_300_k_w_per_m_k": 0.137, "along_x_y_and_z_at_300_k_w_per_m_k": [0.107, 0.116, 0.188], "by_temperature_w_per_m_k": {"100 K": 0.123, "150 K": 0.131, "200 K": 0.134, "250 K": 0.136, "300 K": 0.137, "400 K": 0.138, "500 K": 0.139, "600 K": 0.139}}, "dielectric_response": {"method": "Perturbation theory in r²SCAN+rVV10 by our DFT code, on one shifted k-point, with the ions' part from the harmonic modes at Γ. One soft mode can dominate that part in a cell.", "known_error": "These weren't checked against measurements, and defect levels in a quenched cell's gap can inflate them. In 99 chalcogenide cells the electronic constant was a median 6% above that of a method in VASP, and the static one 9%.", "electronic_dielectric_constant": 7.39, "static_dielectric_constant": 10.6, "mean_born_charges_e": {"Ge": 2.24, "Se": -1.35, "Si": 2.44, "Te": -0.43}}, "run_times": ["r²SCAN+rVV10 relaxation, perturbation theory with a field and Allen–Feldman sums in our DFT code (100 atoms): 1,095 s on 16 vCPUs (AMD EPYC)."]}